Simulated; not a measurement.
{"formula": "Y2Pd3GaSi4", "space_group": "P-4m2", "property": "optical response and colour of a metal", "method": {"name": "r²SCAN", "program": "dft", "known_error": "In our tests on 21 metals, its reflectance near 633 nm missed the measured one by 4 percentage points in the median, but by 19 to 28 in copper, TiN and AuAl₂, and in an earlier test by 38 in VN."}, "notes": ["The spectrum is that of independent particles, without local fields or spin–orbit coupling. The free electrons' damping isn't calculated, but taken as 0.1 eV. The transitions between bands are smeared by 0.1 eV, and their lifetimes, which would smooth peaks and dips, are left out.", "A reflectance is a flat surface's at normal incidence, and the colour is that of its mirror reflection in daylight. They and ε are means over polarisations. The film is free-standing and has that mean ε, and the sunlight is AM1.5G. The sphere is far smaller than the wavelength, and a value for a range is a mean over photon energy.", "The lowest plasmon is taken as the first energy at which ε₁ rises through zero with an ε₂ under 2, or under 5 if that zero is sharp. The strongest peak of energy loss can lie far higher. Over 8 eV ε₁ often grazes zero, so the plasmon can be many eV wide, and another zero could have counted. Its energy hasn't been tested against measurement."], "values": {"unscreened_plasma_energy_of_free_electrons_eV": 4.57, "least_unscreened_plasma_energy_over_polarisations_eV": 3.39, "polarisation_of_plasmon_and_onset": "across c", "lowest_plasmon_eV": 16.5, "interband_onset_eV": null, "reflectance_percent": {"450 nm": 47, "550 nm": 48, "633 nm": 49, "650 nm": 50}, "permittivity_at_633_nm": {"ε1": 2.9, "ε2": 18}, "interband_ε2": {"0.5 eV": 53, "0.75 eV": 27, "1 eV": 19, "1.25 eV": 18, "1.5 eV": 16, "2 eV": 17, "3 eV": 14, "5 eV": 7.9}, "colour_CIELAB": {"L*": 75, "a*": 0, "b*": 1, "C*": 1}, "sunlight_absorbed_by_an_opaque_piece_percent": 46, "daylight_through_a_10_nm_film_percent": 26, "width_of_hyperbolic_range_eV": 0.0, "absorption_of_a_small_sphere_in_water_um2_per_um3": {"400 to 700 nm": 15, "700 to 1350 nm": 7.2}, "mean_interband_ε2_from_800_to_2500_nm": 24}, "structure": {"cell": {"a": 4.027, "c": 10.565}, "sites": [["Y", "2g", 0, 0.5, 0.2486], ["Pd", "1a", 0, 0, 0], ["Pd", "2g", 0, 0.5, 0.6309], ["Ga", "1b", 0.5, 0.5, 0], ["Si", "1c", 0.5, 0.5, 0.5], ["Si", "1d", 0, 0, 0.5], ["Si", "2g", 0, 0.5, 0.8566]], "relaxed_in": "r²SCAN", "starting_structure": "a calculated one from the Alexandria database"}, "ground_state": {"method": "r²SCAN", "program": "dft", "energy_above_hull_meV_per_atom": 33, "magnetic_order": "none"}, "notes_on_the_results": {"notes": ["The free electrons' plasma energy is 4.57 eV (5.1 across c and 3.4 along c). The plasmon is given for light polarised across c, where the crystal conducts best. That polarisation's ε₁ first rises through zero at 1.56 eV, but with an ε₂ of 16 that is too damped to count as a plasmon. The lowest zero that is sharp, or has little loss, is the plasmon at 16.50 eV.", "Up to 8 eV, the mean ε₂ of the transitions between bands has a local peak of 8.0 at 6.6 eV. For light polarised across c, the ε₂ of the transitions between bands is already over 1 at 0.3 eV, the lowest energy that is looked at, so no onset is given. A clear window, in which it stays under 1 just above the plasmon, is looked for only where the plasmon lies under 5 eV.", "The absorption of a small sphere of it in water has no strong, clear peak between 0.5 and 5 eV, but rises to 62 μm² per μm³ by 5 eV. The sphere's plasmon needs ε₁ near −3.5 and a small ε₂.", "From 5.54 eV to 6.68 eV, ε₁ is negative for one polarisation and positive for another, and that is the widest of several such stretches. But to count as hyperbolic it has to be larger in size than ε₂ in both, and no such range is 0.05 eV wide. Within that stretch it comes nearest at 6.44 eV, where ε is 1.7 + 7.5i across c and −1.2 + 7.1i along c."]}, "run_times": {"this_property": ["r²SCAN single point with independent-particle optics (10 atoms, 384 k-points, 192-point k-mesh for the optics, 130 bands, k·p interpolation between the k-points): 76 s on 4 vCPUs (AMD EPYC)."]}}